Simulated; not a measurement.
{"formula": "NbV2Rh3", "space_group": "P4/mmm", "property": "electric field gradients and quadrupole couplings", "method": {"name": "r²SCAN", "program": "dft", "known_error": "In our tests on 74 crystals, none a known magnet or with a U, 83 quadrupole couplings lay typically 10% from the measured ones, but small ones can be far off, and in four salts with nearly degenerate d orbitals Fe's Mössbauer splittings were mostly 1.6 to 3 times too large."}, "notes": ["The gradients are for atoms at rest. Vzz is the tensor's principal value of largest size. A coupling is the size of eQVzz/h, for the isotope's tabulated quadrupole moment Q (Stone, IAEA, INDC(NDS)-0833, 2021). A site's number counts its element's sites in the structure's order.", "The gradients are those of the magnetic state, whose order, uneven filling of the orbitals or slight distortion can give a site a gradient or an asymmetry that the structure's symmetry forbids. Where it makes a site's atoms differ, the largest is given. An NQR line leaves out the hyperfine field of that order, which would split it.", "The remaining notes are on the crystal's structure and ground state.", "r²SCAN can give a metal moments that are too large, or that the real one lacks, and can choose the wrong order."], "caution": "Some of these results are doubtful; see the notes after them.", "values": {"sites": {"Nb": {"Vzz_1e21_V_per_m2": -3.86, "asymmetry": 0.0, "Vzz_axis": "along c", "isotope": "93Nb", "quadrupole_coupling_size_MHz": 29.9, "highest_NQR_line_MHz": 4.98}, "V": {"Vzz_1e21_V_per_m2": 1.04, "asymmetry": 0.0, "isotope": "51V", "quadrupole_coupling_size_MHz": 1.3, "highest_NQR_line_MHz": 0.279}, "Rh1": {"Vzz_1e21_V_per_m2": 3.14, "asymmetry": 0.0}, "Rh2": {"Vzz_1e21_V_per_m2": 2.73, "asymmetry": 0.0}}}, "structure": {"cell": {"a": 2.795, "c": 10.97}, "sites": [["Nb", "1a", 0, 0, 0], ["V", "2g", 0, 0, 0.338], ["Rh", "1d", 0.5, 0.5, 0.5], ["Rh", "2h", 0.5, 0.5, 0.1853]], "relaxed_in": "r²SCAN", "starting_structure": "a calculated one from the Alexandria database"}, "ground_state": {"method": "r²SCAN", "program": "dft", "energy_above_hull_meV_per_atom": 43, "magnetic_order": "antiferromagnetic"}, "notes_on_the_results": {"notes": ["By Löwdin's projections, Nb's d orbitals hold 4.29 electrons, and dxy + dx²−y² − (dxz + dyz)/2 − dz² is +0.18, with z along the axis of Vzz. These counts move charge from anions to cations, so they compare only between sites with like neighbours, and to about 0.03 electron. A positive imbalance makes Vzz more positive, but uneven p orbitals, which aren't counted, often outweigh it.", "At V, Rh1 and Rh2, a coarser mesh of k-points may change the gradient by up to a quarter, or by 0.04 × 10²¹ V/m² where it is small."]}, "run_times": {"this_property": ["r²SCAN single point with electric field gradients, 2 runs (12 atoms, spin-polarised): 33 s (676 k-points) and 35 s (1,024 k-points) on 16 vCPUs (AMD EPYC).", "r²SCAN single point (12 atoms, 800 k-points, spin-polarised): 47 s on 16 vCPUs (AMD EPYC).", "Together these used 31 vCPU-minutes."]}}